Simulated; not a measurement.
{"formula": "CePuPBr2", "space_group": "P3m1", "property": "plasma frequency and Fermi velocity", "method": {"name": "r²SCAN+rVV10", "program": "The DFT code and BoltzTraP2 26.3.1", "known_error": "In our tests on 28 metals, its plasma frequencies missed the measured ones by 13% in the median and were mostly too high, most of all in the magnets Fe and FeSn, at 1.7 and 2.6 times the measured."}, "notes": ["BoltzTraP2 interpolated the bands from 362 irreducible k-points. The sums over the Fermi surface are at 300 K, without spin–orbit coupling. The plasma frequency is Drude's, unscreened. All electrons are taken to have one mean free path λ, which isn't calculated. Correlations that make electrons heavier are left out.", "In reality an actinide's 5f bands are much changed by spin–orbit coupling and by correlation, which are left out, so these figures are only a rough guide wherever those bands reach the Fermi level.", "These are the figures of the magnetic order that is given, and can change much with that order.", "Where Ce's 4f states lie at the Fermi level, their correlation can make the real velocity and plasma frequency far lower.", "The remaining notes are on the crystal's structure and ground state.", "r²SCAN leaves the 4f electron of trivalent Ce at the Fermi level, which can make an insulator a metal. A partly filled 4f shell has several states in r²SCAN, and a calculation can end in one that is up to 0.1 eV per atom above the lowest.", "A partly filled 5f shell has several states in r²SCAN, and a calculation can end in one that is up to 0.1 eV per atom above the lowest, with another gap and another ranking of the magnetic orders. In our tests, r²SCAN's volumes for metals with moments on plutonium ran from 6% too small to 10% too large.", "The ground state's moments on plutonium are the spins alone, without the orbital moments that spin–orbit coupling brings. The real moments on plutonium, and their order, may be quite different, and in many such metals they vanish.", "DFT can miss strong correlation in the 5f bands of plutonium, so the real states at the Fermi level may be quite different.", "Without a U, r²SCAN+rVV10 can turn an insulating oxide or halide with moments into a metal.", "r²SCAN+rVV10 can give a metal moments that are too large, or that the real one lacks, and can choose the wrong order."], "caution": "The crystal's structure or ground state is in some doubt; see the notes after the results.", "values": {"plasma_frequency_eV": 1.46, "rms_fermi_velocity_1e5_m_per_s": 2.4, "resistivity_times_mean_free_path_1e-16_ohm_m2": 64.0, "lowest_plasma_frequency_eV": 0.3, "highest_plasma_frequency_eV": 1.78, "resistivity_times_mean_free_path_along_best_axis_1e-16_ohm_m2": 43.3, "resistivity_times_mean_free_path_along_worst_axis_1e-16_ohm_m2": null, "spin_polarisation_of_current_percent": -67}, "structure": {"cell": {"a": 4.104, "c": 10.025}, "sites": [["Ce", "1a", 0, 0, 0], ["Pu", "1b", "1/3", "2/3", 0.3222], ["P", "1c", "2/3", "1/3", 0.1643], ["Br", "1a", 0, 0, 0.505], ["Br", "1b", "1/3", "2/3", 0.8127]], "relaxed_in": "r²SCAN+rVV10", "starting_structure": "a calculated one from the Open Quantum Materials Database"}, "ground_state": {"method": "r²SCAN+rVV10", "program": "dft", "energy_above_hull_meV_per_atom": 0, "magnetic_order": "ferrimagnetic", "kind_of_order_is_decided_in_this_method": false}, "notes_on_the_results": {"notes": ["The plasma frequency is 1.78 eV in the ab plane and 0.30 along c, with a root mean square of 1.46.", "The resistivity times λ is 43.3 × 10⁻¹⁶ Ω m² in the ab plane and 1600 along c, with a harmonic mean of 64.0. A product of over 999 isn't given as a value, since it is only rough, and the k-mesh's noise can make it far too low.", "The mean plasma frequency is 0.59 eV for the majority spin and 1.33 eV for the minority spin, which add in squares. In these sums the two spins have 0.26 and 0.15 states per eV and atom, with root-mean-square velocities of 1.23 and 3.59 × 10⁵ m/s. With one relaxation time, the current's spin polarisation is 67%, in favour of the minority spin.", "The remaining notes are on the crystal's structure and ground state.", "The magnetic order is undecided, since the states that were compared may fill their orbitals differently.", "An earlier run with moments ended about 31 meV per atom below the ground state that is given, in a state of the electrons that the final runs didn't find again. So the crystal's energy is probably too high by about that, and the differences between its magnetic orders are in doubt.", "Spin–orbit coupling takes the ground state's density of states at the Fermi level from 0.46 to 0.69 per eV per atom. So large a change may come from a sharp peak, and is then unreliable."]}, "run_times": {"this_property": ["r²SCAN+rVV10 single point with band energies, 5 runs (5 atoms, 576 k-points, spin-polarised): from 89 s (bands at 68 k-points) to 5.1 min (bands at 362 k-points) on 16 vCPUs (Intel Xeon), summing to 12 min.", "BoltzTraP2, band interpolation and Boltzmann transport, 3 runs (5 atoms, 7 bands): from 5 s (68 irreducible k-points) to 6 s (362 irreducible k-points) on 4 vCPUs (AMD EPYC), summing to 16 s.", "Together these used 3.3 vCPU-hours."]}}